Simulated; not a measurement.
{"series": "A molecule parts over two of the surface's atoms (the etchant: HF; the surface: hydroxylated MgO(111), with 13.1 bridging OH per nm²; the atoms to which its halves are drawn: Mg and OH)", "what_changes": "the proton's relay", "about": "These values are gathered from the members' own records, and the series may have further members that aren't given here. A pair of members is compared in the methods that have both. The methods disagree on it if two put it in opposite orders, each by more than any stated margin, and it's otherwise too close to tell if one is within that margin. Signs are counted likewise. A percentage is null where the mean size is within the margin. Agreement between methods doesn't show that they're right.", "quantities": [{"quantity": "the reaction energy, in eV", "methods_and_checks": ["Plane-wave PAW DFT on slabs in VASP 6.6.1, with no zero-point terms. A learned potential proposed the structures, r²SCAN+rVV10 converged them, and any other method is a single point on those. This sort of step hasn't been checked against measurements. Where 17 saddles from the same search were set against experiments, mostly for small molecules on silicon and metals, r²SCAN+rVV10's energy from the gas was off by 0.38 eV on average (70% of their mean size), and too low in 16. These checks, and any counts of repeated searches, are from calculations in our DFT code, another code. The quickest 26 of 28 steps that were searched afresh in both codes had the same sort of outcome, though in one a search found only a part of the path. Their r²SCAN+rVV10 barriers and other energies differed by a mean 0.018 eV (under 2%), and by at most 0.05 eV but for two reaction energies (0.13 and 0.28 eV), whose searches probably found different products. The other 2 weren't compared. RPBE has no dispersion term, so can put a state that dispersion binds, as it does a large adsorbed molecule, far too high. The methods' agreement is therefore also counted without it. A relay comes back unchanged, so it can't change this energy. Any differences here only show which forms of the surface and the product each case's search found."], "members": [{"member": "HF", "note": "Its own record lists a doubt. It's to the lowest product found, which is at another bond or site than the path.", "r²SCAN+rVV10": -0.94, "HSE06-D3(BJ)": -0.88, "rev-vdW-DF2": -0.92, "RPBE": -1.05}, {"member": "H₂O", "r²SCAN+rVV10": -0.94, "HSE06-D3(BJ)": -0.88, "rev-vdW-DF2": -0.92, "RPBE": -1.05}, {"member": "NH₃", "note": "Its own record lists a doubt. It's to the lowest product found, which is at another bond or site than the path.", "r²SCAN+rVV10": -0.94, "HSE06-D3(BJ)": -0.87, "rev-vdW-DF2": -0.92, "RPBE": -1.05}, {"member": "none", "note": "Its own record lists a doubt.", "r²SCAN+rVV10": -0.94, "HSE06-D3(BJ)": -0.87, "rev-vdW-DF2": -0.92, "RPBE": -1.05}], "agreement": {"margin": 0.03, "all methods but RPBE": {"on_each_member's_sign": {"agree": 4, "disagree": 0}, "on_each_pair's_order": {"agree": 0, "disagree": 0, "too_close_to_tell": 6}}, "all methods": {"on_each_member's_sign": {"agree": 4, "disagree": 0}, "on_each_pair's_order": {"agree": 0, "disagree": 0, "too_close_to_tell": 6}}, "HSE06-D3(BJ) against r²SCAN+rVV10": {"on_each_member's_sign": {"agree": 4, "disagree": 0}, "on_each_pair's_order": {"agree": 0, "disagree": 0, "too_close_to_tell": 6}, "mean_difference": 0.065, "mean_absolute_difference_as_percent_of_the_mean_size": 6.9, "mean_absolute_difference_in_changes_between_members_as_percent_of_their_mean_size": null}, "rev-vdW-DF2 against r²SCAN+rVV10": {"on_each_member's_sign": {"agree": 4, "disagree": 0}, "on_each_pair's_order": {"agree": 0, "disagree": 0, "too_close_to_tell": 6}, "mean_difference": 0.02, "mean_absolute_difference_as_percent_of_the_mean_size": 2.1, "mean_absolute_difference_in_changes_between_members_as_percent_of_their_mean_size": null}, "RPBE against r²SCAN+rVV10": {"on_each_member's_sign": {"agree": 4, "disagree": 0}, "on_each_pair's_order": {"agree": 0, "disagree": 0, "too_close_to_tell": 6}, "mean_difference": -0.11, "mean_absolute_difference_as_percent_of_the_mean_size": 11.7, "mean_absolute_difference_in_changes_between_members_as_percent_of_their_mean_size": null}}}, {"quantity": "the adsorption energy, in eV", "methods_and_checks": ["Plane-wave PAW DFT on slabs in VASP 6.6.1, with no zero-point terms. A learned potential proposed the structures, r²SCAN+rVV10 converged them, and any other method is a single point on those. This sort of step hasn't been checked against measurements. Where 17 saddles from the same search were set against experiments, mostly for small molecules on silicon and metals, r²SCAN+rVV10's energy from the gas was off by 0.38 eV on average (70% of their mean size), and too low in 16. These checks, and any counts of repeated searches, are from calculations in our DFT code, another code. The quickest 26 of 28 steps that were searched afresh in both codes had the same sort of outcome, though in one a search found only a part of the path. Their r²SCAN+rVV10 barriers and other energies differed by a mean 0.018 eV (under 2%), and by at most 0.05 eV but for two reaction energies (0.13 and 0.28 eV), whose searches probably found different products. The other 2 weren't compared. RPBE has no dispersion term, so can put a state that dispersion binds, as it does a large adsorbed molecule, far too high. The methods' agreement is therefore also counted without it."], "members": [{"member": "H₂O", "r²SCAN+rVV10": -1.32, "HSE06-D3(BJ)": -1.23, "rev-vdW-DF2": -1.21, "RPBE": -0.64}, {"member": "NH₃", "note": "Its own record lists a doubt.", "r²SCAN+rVV10": -1.25, "HSE06-D3(BJ)": -1.19, "rev-vdW-DF2": -1.14, "RPBE": -0.55}, {"member": "none", "note": "Its own record lists a doubt.", "r²SCAN+rVV10": -0.9, "HSE06-D3(BJ)": -0.85, "rev-vdW-DF2": -0.85, "RPBE": -0.55}], "agreement": {"margin": 0.03, "all methods but RPBE": {"on_each_member's_sign": {"agree": 3, "disagree": 0}, "on_each_pair's_order": {"agree": 3, "disagree": 0}}, "all methods": {"on_each_member's_sign": {"agree": 3, "disagree": 0}, "on_each_pair's_order": {"agree": 2, "disagree": 0, "too_close_to_tell": 1}}, "HSE06-D3(BJ) against r²SCAN+rVV10": {"on_each_member's_sign": {"agree": 3, "disagree": 0}, "on_each_pair's_order": {"agree": 3, "disagree": 0}, "mean_difference": 0.0667, "mean_absolute_difference_as_percent_of_the_mean_size": 5.8, "mean_absolute_difference_in_changes_between_members_as_percent_of_their_mean_size": 9.5}, "rev-vdW-DF2 against r²SCAN+rVV10": {"on_each_member's_sign": {"agree": 3, "disagree": 0}, "on_each_pair's_order": {"agree": 3, "disagree": 0}, "mean_difference": 0.09, "mean_absolute_difference_as_percent_of_the_mean_size": 7.8, "mean_absolute_difference_in_changes_between_members_as_percent_of_their_mean_size": 14.3}, "RPBE against r²SCAN+rVV10": {"on_each_member's_sign": {"agree": 3, "disagree": 0}, "on_each_pair's_order": {"agree": 2, "disagree": 0, "too_close_to_tell": 1}, "mean_difference": 0.577, "mean_absolute_difference_as_percent_of_the_mean_size": 49.9, "mean_absolute_difference_in_changes_between_members_as_percent_of_their_mean_size": 83.3}}}]}